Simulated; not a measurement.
{"formula": "Li2BaSi", "space_group": "Pmmn", "property": "optical response and colour of a metal", "method": {"name": "r²SCAN", "program": "dft", "known_error": "In our tests on 21 metals, its reflectance near 633 nm missed the measured one by 4 percentage points in the median, but by 19 to 28 in copper, TiN and AuAl₂, and in an earlier test by 38 in VN."}, "notes": ["The spectrum is that of independent particles, without local fields or spin–orbit coupling. The free electrons' damping isn't calculated, but taken as 0.1 eV. The transitions between bands are smeared by 0.1 eV, and their lifetimes, which would smooth peaks and dips, are left out.", "A reflectance is a flat surface's at normal incidence, and the colour is that of its mirror reflection in daylight. They and ε are means over polarisations. The film is free-standing and has that mean ε, and the sunlight is AM1.5G. The sphere is far smaller than the wavelength, and a value for a range is a mean over photon energy."], "caution": "Some of these results are doubtful; see the notes after them.", "structure": {"origin_choice": 2, "cell": {"a": 4.665, "b": 6.731, "c": 6.305}, "sites": [["Li", "4e", 0.25, 0.0501, 0.0887], ["Ba", "2a", 0.25, 0.25, 0.5956], ["Si", "2b", 0.25, 0.75, 0.8085]], "relaxed_in": "r²SCAN", "starting_structure": "a measured one from the Crystallography Open Database"}, "values": {"unscreened_plasma_energy_of_free_electrons_eV": null, "polarisation_of_plasmon_and_onset": "none, as they are those of the mean ε", "lowest_plasmon_eV": null, "interband_onset_eV": 0.58, "reflectance_percent": {"450 nm": 45, "550 nm": 43, "633 nm": 42, "650 nm": 42}, "permittivity_at_633_nm": {"ε1": 9.4, "ε2": 14}, "interband_ε2": {"0.5 eV": 0.68, "0.75 eV": 2.0, "1 eV": 2.9, "1.25 eV": 6.7, "1.5 eV": 16, "2 eV": 14, "3 eV": 12, "5 eV": 4.2}, "colour_CIELAB": {"L*": 72, "a*": -1, "b*": -2, "C*": 2}, "sunlight_absorbed_by_an_opaque_piece_percent": 58, "daylight_through_a_10_nm_film_percent": 29, "width_of_hyperbolic_range_eV": 0.0, "absorption_of_a_small_sphere_in_water_um2_per_um3": {"400 to 700 nm": 14, "700 to 1350 nm": 2.8}, "mean_interband_ε2_from_800_to_2500_nm": 5.5}, "ground_state": {"method": "r²SCAN", "program": "dft", "energy_above_hull_meV_per_atom": 0, "magnetic_order": "none"}, "notes_on_the_results": {"notes": ["In this method it is a semimetal, whose few free carriers depend on how the Fermi level is smeared. Their plasma energy comes out about 0.8 eV (1.0 along a, 0.7 along b and 0.8 along c), which is too rough to count as a value, and the plasmon gets none either.", "Up to 8 eV, the mean ε₂ of the transitions between bands has local peaks of 16 at 1.6 eV and 16 at 2.4 eV. It first reaches 1 at 0.58 eV.", "At 633 nm, depending on the polarisation, it reflects 41% along a, 41% along b and 44% along c, a contrast of 4 points by the unrounded values.", "The absorption of a small sphere of it in water has no strong, clear peak between 0.5 and 5 eV, but rises to 120 μm² per μm³ by 5 eV. The sphere's plasmon needs ε₁ near −3.5 and a small ε₂.", "From 2.87 eV to 4.14 eV, ε₁ is negative for one polarisation and positive for another. But to count as hyperbolic it has to be larger in size than ε₂ in both, and no such range is 0.05 eV wide. Within that stretch it comes nearest at 3.60 eV, where ε is −2.0 + 9.5i along a, 1.2 + 8.5i along b and −8.3 + 12i along c.", "The remaining notes are on the crystal's structure and ground state.", "The ground state's bands, in r²SCAN, touch or overlap only slightly, and that functional can close a real gap."]}, "run_times": {"this_property": ["r²SCAN single point with independent-particle optics (8 atoms, 300 k-points, 66 empty bands): 6.4 min on 4 vCPUs (AMD EPYC)."]}}